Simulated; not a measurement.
{"formula": "CuAlS2", "space_group": "I-42d", "property": "point defect", "of": {"defect": "Si on Al's site"}, "method": {"name": "DD-RSH-CAM supercell at one k-point, with the atoms held where r²SCAN left them after a search in PBEsol, and corrected for its size", "program": "VASP 6.6.1, with our DFT code for the band gap and the permittivities, and pydefect 0.10.1 for the correction", "known_error": "Seventeen donors' levels were 0.19 eV from measured ones on average, but the six deeper than 0.1 eV were 0.4 off and the worst 1.7."}, "notes": ["Charges from +1 to −3 were calculated, in a supercell of 48 atoms whose images lie 9.9 Å apart. There, at one mean-value k-point, away from Γ, VASP relaxed 18 defect structures with PBEsol, and then, with r²SCAN, the best at each charge that the defect held. A relaxation stops, often at its first step in the second functional, once it is predicted to gain under 4 meV more in the first or 8 meV in the second, and that gain is counted. One that runs out of steps may have up to 50 meV left. The size correction (after Kumagai and Oba) uses a static permittivity of 7.8 to 8.1 by axis.", "Only the nearest neighbours are listed, so longer bonds may be left out.", "The remaining notes are on the crystal's structure and ground state.", "r²SCAN puts Cu's and Ag's filled d levels too high, so such a compound's gap is typically 0.6 to 1.1 eV too narrow, and can close."], "caution": "Some of these results are doubtful; see the notes after them.", "structure": {"cell": {"a": 5.294, "c": 10.478}, "sites": [["Cu", "4a", 0, 0, 0], ["Al", "4b", 0, 0, 0.5], ["S", "8d", 0.2568, 0.25, 0.125]], "relaxed_in": "r²SCAN", "starting_structure": "a measured one from the Crystallography Open Database"}, "values": {"host_band_gap_eV": 3.94, "stable_charges": [1, -1], "transition_levels": [{"charges": "+1/-1", "above_valence_band_eV": 3.03, "below_conduction_band_eV": 0.91}]}, "ground_state": {"method": "r²SCAN", "program": "our DFT code", "energy_above_hull_meV_per_atom": 0, "magnetic_order": "none"}, "notes_on_the_results": {"notes": ["VASP then ran DD-RSH-CAM on six of the defect's structures and on the perfect cell, with the atoms held. Those are the states that were stable in r²SCAN or might become so, and the hybrid hasn't tested any other charge. The valence-band top is the perfect cell's highest level, moved by r²SCAN's step from its k-point to the true top, and the gap of 3.9 eV is DD-RSH-CAM's by our DFT code. DD-RSH-CAM's share of exact exchange falls from 100% at short range to 17% at long range, which is the inverse of the crystal's electronic permittivity, and is half way between at 0.4 Å. In our tests DD-RSH-CAM gives Cu₂O its measured gap, but makes those of CuCl, CuBr and CuI 0.5 to 0.8 eV too wide.", "As the Fermi level rises through the gap, the defect's charge goes from +1 to −1. (+1/−1) lies 3.03 eV above the valence-band top and 0.91 eV below the conduction-band bottom. It takes more than one electron at once (negative U), and there the charge 0 lies 0.20 eV higher.", "Counting from the valence-band top, the study from r²SCAN's energies, in HSE06's gap of 3.2 eV, has (+1/0) at 2.15 eV; (0/−1) unsettled at 2.52 eV. That puts (+1/0) 1.00 eV below HSE06's conduction-band bottom. That study's energy at a charge of 0 isn't plain r²SCAN's, whose self-interaction tends to spread a carrier. The trapped electron's energy is taken from its orbital, as calculated in the same structure without that carrier. Not all of that study's levels are settled.", "At a charge of +1, it has 4 S at 2.17 Å, where Al had 4 S at 2.26 Å. At a charge of −1, it has 3 S at 2.26 to 2.30 Å, 1 Al at 2.61 Å and 2 Cu at 2.69 to 2.75 Å, where Al had 4 S at 2.26 Å, and lies 1.4 Å off the site.", "With self-interaction taken out, the study in r²SCAN traps an electron 1.00 eV from the conduction-band bottom, at a charge of 0. Methods can differ by half an eV or more on such a carrier, even on one structure."]}, "run_times": {"this_property": ["Our DFT code, r²SCAN DFPT permittivity and Born charges with their ground state (8 atoms, 5×5×5 k-mesh, 6×6×6 k-mesh for the field's response in a reduced basis): 89 s on 16 vCPUs (AMD EPYC).", "Our DFT code, RPA@r²SCAN dielectric matrix at one q-point with its ground state (8 atoms, 9 k-points, 1,318 empty bands, 150 eV screening cutoff): 67 s on 16 vCPUs (Intel Xeon).", "Our DFT code, DD-RSH-CAM single point (8 atoms, 75 k-points): 21 s on 16 vCPUs (AMD EPYC).", "Our DFT code, DD-RSH-CAM's screened stand-in single point with band energies (8 atoms, 75 k-points, bands at 2 k-points): 32 s on 16 vCPUs (Intel Xeon).", "Our DFT code, r²SCAN single point (8 atoms, 75 k-points): 2 s on 4 vCPUs (AMD EPYC).", "Our DFT code, HSE06 single point with band energies (8 atoms, 75 k-points, bands at 2 k-points): 17 s on 16 vCPUs (AMD EPYC).", "Our DFT code, r²SCAN single point with band energies (8 atoms, 147 k-points, bands at 4 k-points): 3 s on 4 vCPUs (AMD EPYC).", "Our DFT code, r²SCAN DFPT Γ-point phonons, permittivity and Born charges with their ground state (8 atoms, 5×5×5 k-mesh, 6×6×6 k-mesh for the field's response in a reduced basis): 66 s on 16 vCPUs (AMD EPYC).", "pydefect, finite-size charge corrections, 30 runs: 2 to 3 s each on 4 vCPUs, summing to 61 s.", "Its runs, timed or not, include those on the perfect crystal, and the semilocal search for the defect's structures."]}}